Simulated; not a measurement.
{"formula": "Ca2Mg5Pt3", "space_group": "Cmc2_1", "property": "plasma frequency and Fermi velocity", "method": {"name": "r²SCAN", "program": "The DFT code and BoltzTraP2 26.3.1", "known_error": "In our tests on 28 metals, its plasma frequencies missed the measured ones by 13% in the median and were mostly too high, most of all in the magnets Fe and FeSn, at 1.7 and 2.6 times the measured."}, "notes": ["BoltzTraP2 interpolated the bands from 1610 irreducible k-points. The sums over the Fermi surface are at 300 K, without spin–orbit coupling. The plasma frequency is Drude's, unscreened. All electrons are taken to have one mean free path λ, which isn't calculated. Correlations that make electrons heavier are left out."], "structure": {"cell": {"a": 4.324, "b": 26.537, "c": 7.306}, "sites": [["Ca", "4a", 0, 0.026, 0], ["Ca", "4a", 0, 0.3243, 0.0817], ["Mg", "4a", 0, 0.0947, 0.3875], ["Mg", "4a", 0, 0.2078, 0.8799], ["Mg", "4a", 0, 0.2114, 0.2744], ["Mg", "4a", 0, 0.371, 0.543], ["Mg", "4a", 0, 0.4448, 0.1672], ["Pt", "4a", 0, 0.1124, 0.7557], ["Pt", "4a", 0, 0.2665, 0.5772], ["Pt", "4a", 0, 0.4559, 0.7873]], "relaxed_in": "r²SCAN", "starting_structure": "a calculated one from the Alexandria database"}, "values": {"plasma_frequency_eV": 3.63, "rms_fermi_velocity_1e5_m_per_s": 4.92, "resistivity_times_mean_free_path_1e-16_ohm_m2": 19.9, "lowest_plasma_frequency_eV": 3.32, "highest_plasma_frequency_eV": 3.94, "resistivity_times_mean_free_path_along_best_axis_1e-16_ohm_m2": 17.2, "resistivity_times_mean_free_path_along_worst_axis_1e-16_ohm_m2": 23.2}, "ground_state": {"method": "r²SCAN", "program": "dft", "energy_above_hull_meV_per_atom": 41, "magnetic_order": "none"}, "notes_on_the_results": {"notes": ["The plasma frequency is 3.94 eV along a, 3.60 along c and 3.32 along b, with a root mean square of 3.63. On their own k-mesh, these sums have 0.44 states per eV and atom at the Fermi level.", "The resistivity times λ is 17.2 × 10⁻¹⁶ Ω m² along a, 20.2 along c and 23.2 along b, with a harmonic mean of 19.9."]}, "run_times": {"this_property": ["r²SCAN single point with band energies, 10 runs (20 atoms, 120 k-points): from 20 s (bands at 62 k-points) to 2.4 min (bands at 320 k-points) on 16 vCPUs, summing to 15 min.", "BoltzTraP2, band interpolation and Boltzmann transport, 5 runs (20 atoms, 10 bands): from 4 s (62 irreducible k-points) to 22 s (1,610 irreducible k-points) on 4 vCPUs (AMD EPYC), summing to 42 s.", "Together these used 3.9 vCPU-hours."]}}